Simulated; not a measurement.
{"step": "MoF6* → MoF5* + F*", "covered_by": "CH3*, 8 in the cell, or 5.9 a nm²", "face": "Mo₃Si(110)", "about": "Part of a network of reactions for the thermal atomic layer deposition of Mo3Si on itself. The slab was cut from the crystal at rev-vdW-DF2's lattice (a = 4.891 Å), and is 6.7 Å thick, with its lowest 44% of atoms held and Si outermost. In rev-vdW-DF2 it had the lowest surface energy of 15 endings of 5 low-index faces that aren't polar, each in its smallest cell, at chemical potentials midway between those of the film's equilibria with its two neighbouring solids. In rev-vdW-DF2's tests of this slab with Cl, CO and an adatom, a finer k-mesh than the energies' moved an energy of adsorption by up to 0.008 eV (0.5%), a wider cell (where the site was the same) by 0.005 eV (0.3%), and more held layers by 0.05 eV (3.1%), where the percentages are of those energies' mean size.", "method": "Plane-wave PAW DFT in our DFT code. rev-vdW-DF2 made the structures and vibrations, from starts that learned potentials proposed, and r²SCAN+rVV10, optB88-vdW and RPBE are single points on those structures. optB88-vdW is close kin to rev-vdW-DF2, so their agreement shows little. RPBE has no dispersion, so it binds large fragments too weakly, to the slab and to each other. A star marks what is adsorbed. Energies are electronic, with no zero-point energy unless they say so. PET-MAD ran with D3 dispersion. The slab is Mo48Si24, with its lowest 32 atoms held, in a cell of 1.35 nm² by 25 Å, with a dipole correction. Its k-mesh is 2×2 shifted for structures and 3×3 shifted for energies, which are extrapolated from a Gaussian smearing of 0.2 eV. Each energy had a search for lower electronic states. rev-vdW-DF2's also tested for a magnet, and the other methods have spin only where it found one. In a bond or a structure the slab's atoms are marked (s) and the layer's (l), and z is from the slab's highest atom under the layer alone. Atoms count as bonded within 1.22 times the sum of their covalent radii plus 0.1 Å, and hollows of different stacking aren't told apart. Wavenumbers are with the slab held still, so by the reduced mass the stretch of a bond to one of its atoms is too low, by up to about half where that atom is much the lighter. The layer is held still too, so the stretch of a heavy atom's bond to one of its light atoms can be several times too low. The layer's copies are spectators, and whatever the equation names is added to them. Every structure has that same count, which stay whole on the slab but are arranged anew, and its energy is taken against the layer alone, as its own search arranged it, which needn't be the lowest way. What is added can squeeze the spectators into the rest of a small cell, which can cost more than on a wide face at this coverage. Only a metal atom that is added, bare or in a complex, may bond to spectators, and not if one of its ligands is their like. Any other bond to one counts as another species, and so as another step. Whether such a layer would form, or last at a process's temperature, isn't tested here. Each reactant and product is at its lowest found, in a cell of its own with the whole layer. But MoF6* was sought by landing the free molecule, so a lower form may lie behind a barrier. A path may pass through such a form, and the values still count from the given one.", "the_layer_alone_in_rev-vdW-DF2": {"copies_by_their_bonds": {"C to 1 Si": 8}}, "search": "The learned potential PET-MAD began 18 scans and 40 guesses with the bonds half made, tried tops in 128 further arrangements of the spectators, and refined the lowest. DFT tried 2 of its lowest paths, and a lower one may exist. Moves between sites, of the spectators too, are taken to be faster than the step.", "known_errors": ["Against 15 barriers of small molecules on Ru, Rh, Ir and NiAl, derived from measurements (three are those of functionals that match molecular beams, one of them RPBE), the mean absolute error was 0.41 eV (46% of the mean size) in rev-vdW-DF2, 0.50 (55%) in r²SCAN+rVV10, 0.35 (39%) in optB88-vdW and 0.16 (18%) in RPBE. On average rev-vdW-DF2 put the 7 from the gas 0.56 eV (77%) too low, the 5 splittings on the surface 0.29 eV (31%) too low and the 3 recombinations 0.28 eV (22%) too high. In rev-vdW-DF2, 29 differences between them of over 0.2 eV (0.87 on average) were 58% off, and 86% had the right sign. So rev-vdW-DF2 missed our pass mark (0.2 eV and 25%, with differences under 50% off and 85% right in sign). RPBE met it. Trends between faces are barely tested. No measured case had a halogen, a precursor or a large ligand, or was on Mo or a silicide.", "In all 26 whole reactions that were checked against tabulated enthalpies (of metal halides, carbonyls and RuO₄), all four methods put the way from the gaseous precursor to the film too far uphill, by a mean 1.6 to 1.9 eV a molecule (47% to 57% of the mean size). Their spread doesn't show this error, and how it's shared among the steps is unknown.", "That check is of clean faces. Among spectators only two values were checked, water's binding among O on Ru and CO's barrier to burning among O on Rh (with 0.44 of a layer, against the measured 0.5), and the mean absolute error was 0.18 eV (20% of the mean size) in rev-vdW-DF2, 0.33 (37%) in r²SCAN+rVV10, 0.18 (21%) in optB88-vdW and 0.27 (30%) in RPBE. These are too few for a pass.", "A lower arrangement may exist. A fragment that is no step's reactant has seldom had such a start.", "Of 161 random states and tops on covered faces, a search twice as long from another seed found one lower by over 0.1 eV for 29 (18%), by 1.12 eV at most, and only a higher one for 25. It found one for 1 of the 2 that had none.", "In 14 random cases with no spin in the narrower cells, VASP's r²SCAN+rVV10 gave the saddles' heights over their two ends within 0.008 eV of this program's on average (1.0% of their mean size), and 0.04 eV at worst."], "outcome": "The top is a saddle that was converged on DFT's forces, with a negative curvature along its mode. DFT relaxations from its two sides gave the structures before and after it. Those could stop at 0.05 eV/Å, so either may be a shelf and no true minimum. It's the highest point of a path of several stages, not all of which DFT followed. An earlier saddle, 0.38 eV lower in rev-vdW-DF2, changes how the reactants are bound, and this top is from a further search that began beyond it.", "top_above_the_reactants_eV": {"covered": {"rev-vdW-DF2": 0.5, "r²SCAN+rVV10": 0.86, "optB88-vdW": 0.6, "RPBE": 1.11, "range": "0.61 eV, 79% of their mean size (0.36 eV without RPBE)"}, "clean": {"rev-vdW-DF2": 0.56, "r²SCAN+rVV10": 0.92, "optB88-vdW": 0.66, "RPBE": 1.03}}, "top_above_the_free_molecule_eV": {"covered": {"rev-vdW-DF2": -1.1, "r²SCAN+rVV10": -1.6, "optB88-vdW": -1.27, "RPBE": 1.21, "range": "2.81 eV, 217% of their mean size (0.50 eV without RPBE)", "signs": "differ, but only by RPBE's"}, "clean": {"rev-vdW-DF2": -1.42, "r²SCAN+rVV10": -1.67, "optB88-vdW": -1.56, "RPBE": -0.22}}, "rise_of_the_top_from_the_clean_face_eV": {"rev-vdW-DF2": 0.31, "r²SCAN+rVV10": 0.07, "optB88-vdW": 0.29, "RPBE": 1.43, "range": "1.36 eV, 259% of their mean size (0.24 eV without RPBE)", "signs": "agree"}, "rates": {"about": "By transition-state theory, at kT/h over the highest in free energy of the top and the two sides, with no tunnelling, diffusion or count of equivalent paths. Where two fragments meet, a constant is per site, and is to be multiplied by both coverages. The adsorbate's atoms vibrate harmonically on a rigid slab, with imaginary modes and those under 50 cm⁻¹ raised to that, which understates the entropy of what is loosely bound. They leave out the layer's own vibrations and the entropy of its arrangements. The products apart have no energy here, so no rise to them is counted.", "°C": [200, 300, 400], "forward": {"rev-vdW-DF2_zero_point_change_to_the_top_eV": 0.02, "rev-vdW-DF2_prefactor_over_the_top_at_300_°C_per_s": "3.5e+11", "log10_rate_constant_per_s": {"rev-vdW-DF2": [6.0, 6.9, 7.6], "r²SCAN+rVV10": [2.1, 3.8, 4.9], "optB88-vdW": [5.0, 6.1, 6.9], "RPBE": [-0.5, 1.6, 3.0], "range": [6.5, 5.3, 4.6], "range_without_RPBE": [3.9, 3.1, 2.7]}}, "from_the_gas": {"about": "Of an ideal gas that is trapped at every collision, and then either leaves or takes this step, on 15 sites a nm². It assumes a free way to where the path begins, which may be a ready hole in the layer, so the real chance may be orders of magnitude lower.", "collisions_per_site_and_s_at_10_Pa": [5600.0, 5100.0, 4700.0], "log10_chance_per_collision_if_the_way_in_is_free": {"rev-vdW-DF2": [0.0, 0.0, 0.0], "r²SCAN+rVV10": [0.0, 0.0, 0.0], "optB88-vdW": [0.0, 0.0, 0.0], "RPBE": [-17.8, -15.4, -13.6], "range": [17.8, 15.4, 13.6], "range_without_RPBE": [0.0, 0.0, 0.0]}}}, "in_rev-vdW-DF2": {"apart": {"MoF6*": "F to 1 Si; F to 1 Mo (×2)", "MoF5*": "Mo to 3 Mo and 1 Si; F to 1 Mo (×3); F to 1 Si"}, "along_the_path": {"before": {"eV_against_the_top_on_the_structures_mesh": -0.33, "parting_Mo1–F7_Å": 2.32, "bonded": "Mo to 1 Mo and 1 Si; F to 1 Mo (×3)"}, "top": {"eV_against_the_top_on_the_structures_mesh": 0.0, "parting_Mo1–F7_Å": 3.67, "bonded": "Mo to 2 Mo and 1 Si; F to 1 Mo (×3)"}, "after": {"eV_against_the_top_on_the_structures_mesh": -0.19, "parting_Mo1–F7_Å": 4.25, "bonded": "Mo to 2 Mo and 1 Si; F to 1 Mo (×2); F to 2 Mo"}}, "at_the_top": {"bonds_to_the_slab_Å": {"Mo1–Si(s)": [2.47], "Mo1–Mo(s)": [2.88, 3.45], "F3–Mo(s)": [2.05], "F4–Mo(s)": [2.17], "F7–Mo(s)": [1.98]}, "own_bonds_Å": {"Mo1–F2": 1.85, "Mo1–F3": 2.19, "Mo1–F4": 2.06, "Mo1–F5": 1.92, "Mo1–F6": 1.9}, "bader_charge_e": -1.86, "bader_charges_e": {"Mo1": 1.99, "F2": -0.57, "F3": -0.7, "F4": -0.69, "F5": -0.62, "F6": -0.59, "F7": -0.69}, "work_function_eV": {"the_layer_alone": 4.34, "with_it": 5.11}, "wavenumbers_cm-1": "55i 67 90 95 122 133 168 194 209 226 248 255 289 328 344 427 442 474 560 584 657", "to_the_nearest_spectators_Å": ["F6–H(l) 2.12", "F3–H(l) 2.34", "F4–H(l) 2.43"], "structure_Å": "Mo1 0.00 0.00 1.89; F2 1.43 -0.86 2.68; F3 -2.01 0.63 1.31; F4 1.40 1.47 1.53; F5 -1.04 -1.40 2.68; F6 -0.60 1.28 3.16; F7 2.98 -1.93 0.93; Mo(s) -2.12 0.74 -0.74; Mo(s) 1.06 1.05 -0.57; Si(s) -0.46 -1.26 -0.18; Mo(s) 1.94 -2.01 -0.76; H(l) -1.71 2.68 2.03; H(l) -3.72 1.87 2.33; H(l) 2.91 3.29 2.12"}}, "doubts": ["The barrier to getting through the layer from the gas has no estimate here, and may be what limits this step.", "Some of these results are doubtful; see the notes after them."], "notes_on_the_results": {"doubts": ["In rev-vdW-DF2 1 of 4 starts of MoF5* on the clean face didn't stay as they were. The lowest of those became MoF4* + F*, 0.06 eV above the given state, which may be short-lived."]}, "run_times": ["a search for a fragment's layers with the learned potential PET-MAD (168 atoms): 8,028 s on 16 vCPUs (AMD EPYC).", "anneals by molecular dynamics, and relaxations with a learned potential, and not DFT (104 atoms): 115 s on one shared H100.", "relaxations with a learned potential, and not DFT (104 atoms): 2 s on one shared H100.", "rev-vdW-DF2 relaxation of a slab in our DFT code, 5 runs (104 atoms): 123 to 566 s each on 16 vCPUs (AMD EPYC, Intel Xeon).", "rev-vdW-DF2 single point on a slab in our DFT code, with a search for lower electronic states, 3 runs (104 atoms): 43 to 635 s each on 16 vCPUs (AMD EPYC, Intel Xeon).", "a search for a fragment's poses with the learned potential PET-MAD (79 atoms): 708 s on 16 vCPUs (AMD EPYC).", "a search for a step's saddles with the learned potential PET-MAD, 3 runs (79 to 111 atoms): 2,079 to 2,914 s each on 16 vCPUs (AMD EPYC, Intel Xeon).", "a search for a fragment's poses among spectators with the learned potential PET-MAD (111 atoms): 535 s on 16 vCPUs (Intel Xeon).", "rev-vdW-DF2 search for a saddle and its ends in our DFT code, with the learned potential PET-MAD choosing the steps, 2 runs (111 atoms): 1,987 to 14,602 s each on 16 vCPUs (Intel Xeon).", "r²SCAN+rVV10 single point on a slab in our DFT code, with a search for lower electronic states, 2 runs (104 to 111 atoms): 167 to 386 s each on 16 vCPUs (AMD EPYC, Intel Xeon).", "optB88-vdW single point on a slab in our DFT code, with a search for lower electronic states, 2 runs (104 to 111 atoms): 66 to 101 s each on 16 vCPUs (AMD EPYC, Intel Xeon).", "RPBE single point on a slab in our DFT code, with a search for lower electronic states, 2 runs (104 to 111 atoms): 73 to 99 s each on 16 vCPUs (Intel Xeon).", "rev-vdW-DF2 single point on a slab in our DFT code, with a search for lower electronic states (111 atoms): 213 s on 32 vCPUs (AMD EPYC).", "rev-vdW-DF2 force constants of an adsorbate by finite differences in our DFT code, 2 runs (111 atoms): 554 to 1,432 s each on 16 vCPUs (Intel Xeon)."]}